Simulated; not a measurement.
{"formula": "Sr6Pd3Zn", "space_group": "P2_1/m", "property": "electric field gradients and quadrupole couplings", "method": {"name": "r²SCAN", "program": "our DFT code", "known_error": "In our tests on 74 crystals, 83 quadrupole couplings of various elements lay typically 10% from the measured ones, and within 25% four times in five, though small ones can be far off."}, "notes": ["The gradients are for atoms at rest. Vzz is the tensor's principal value of largest size. A coupling is the size of eQVzz/h, for the isotope's tabulated quadrupole moment Q (Stone, IAEA, INDC(NDS)-0833, 2021). A site's number counts its element's sites in the structure's order."], "caution": "Some of these results are doubtful; see the notes after them.", "structure": {"cell": {"a": 11.066, "b": 4.379, "c": 15.32, "beta": 110.46}, "sites": [["Sr", "2e", 0.0135, 0.25, 0.1134], ["Sr", "2e", 0.2458, 0.25, 0.819], ["Sr", "2e", 0.3314, 0.25, 0.5908], ["Sr", "2e", 0.3507, 0.25, 0.3313], ["Sr", "2e", 0.6344, 0.25, 0.917], ["Sr", "2e", 0.9392, 0.25, 0.5948], ["Pd", "2e", 0.1735, 0.25, 0.9901], ["Pd", "2e", 0.5879, 0.25, 0.5239], ["Pd", "2e", 0.8272, 0.25, 0.3415], ["Zn", "2e", 0.5852, 0.25, 0.2382]], "relaxed_in": "r²SCAN", "starting_structure": "a calculated one from the Alexandria database"}, "values": {"sites": {"Sr1": {"Vzz_1e21_V_per_m2": 1.25, "asymmetry": 0.47, "isotope": "87Sr", "quadrupole_coupling_size_MHz": 9.25, "highest_NQR_line_MHz": 1.51}, "Sr2": {"Vzz_1e21_V_per_m2": 6.07, "asymmetry": 0.24, "isotope": "87Sr", "quadrupole_coupling_size_MHz": 44.8, "highest_NQR_line_MHz": 7.43}, "Sr3": {"Vzz_1e21_V_per_m2": 7.12, "asymmetry": 0.13, "isotope": "87Sr", "quadrupole_coupling_size_MHz": 52.5, "highest_NQR_line_MHz": 8.74}, "Sr4": {"Vzz_1e21_V_per_m2": 3.36, "asymmetry": 0.54, "isotope": "87Sr", "quadrupole_coupling_size_MHz": 24.8, "highest_NQR_line_MHz": 4.03}, "Sr5": {"Vzz_1e21_V_per_m2": 4.57, "asymmetry": 0.31, "isotope": "87Sr", "quadrupole_coupling_size_MHz": 33.7, "highest_NQR_line_MHz": 5.57}, "Sr6": {"Vzz_1e21_V_per_m2": -2.86, "asymmetry": 0.12, "isotope": "87Sr", "quadrupole_coupling_size_MHz": 21.1, "highest_NQR_line_MHz": 3.51}, "Pd1": {"Vzz_1e21_V_per_m2": 0.91, "asymmetry": 0.91, "isotope": "105Pd", "quadrupole_coupling_size_MHz": 14.6, "highest_NQR_line_MHz": 3.91}, "Pd2": {"Vzz_1e21_V_per_m2": 8.25, "asymmetry": 0.12, "isotope": "105Pd", "quadrupole_coupling_size_MHz": 132, "highest_NQR_line_MHz": 39.4}, "Pd3": {"Vzz_1e21_V_per_m2": 5.21, "asymmetry": 0.33, "isotope": "105Pd", "quadrupole_coupling_size_MHz": 83.1, "highest_NQR_line_MHz": 24.4}, "Zn": {"Vzz_1e21_V_per_m2": -4.06, "asymmetry": 0.08, "Vzz_axis": "towards a neighbouring Pd", "isotope": "67Zn", "quadrupole_coupling_size_MHz": 12.0, "highest_NQR_line_MHz": 3.59}}}, "ground_state": {"method": "r²SCAN", "program": "our DFT code", "energy_above_hull_meV_per_atom": 68, "magnetic_order": "none"}, "notes_on_the_results": {"notes": ["The gradient at Pd1, Pd2 and Pd3 is what is left of large parts that cancel. In our repeats of gradients over 0.3 × 10²¹ V/m² that passed our other checks, our DFT code's and VASP's sizes differed by over a quarter at 3 of 36 sites of Pd and 12 of 55 of Pt.", "At Sr1, Sr2, Sr3, Sr4, Sr5, Sr6, Pd1, Pd2 and Pd3, a coarser mesh of k-points may change the gradient by up to a quarter, or by 0.04 × 10²¹ V/m² where it is small.", "Where the asymmetry is near 1, Vzz's sign and axis say little."]}, "run_times": {"this_property": ["Our DFT code, r²SCAN single point with electric field gradients, 2 runs (20 atoms): 47 s (144 k-points) and 84 s (300 k-points) on 16 vCPUs (Intel Xeon)."]}}